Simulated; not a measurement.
{"formula": "BaCu2SnS4", "space_group": "P3_121", "property": "Raman spectrum", "method": {"name": "harmonic modes at Γ, from force constants, Born charges and Raman tensors by perturbation theory in r²SCAN, with Placzek's formula for a powder's areas at 532 nm and 300 K, off resonance", "program": "The DFT code, with our own scripts for the modes, their symmetries and their areas", "known_error": "In our tests on 40 insulators, half of 110 measured Raman lines were met within 1.4%, and nine in ten within 7%; the line of largest area was the one that is measured strongest in 8 of 10 crystals (whose spectra we took from memory), and no efficiency was set against a measured one."}, "notes": ["Strongest means of largest area. Widths aren't calculated, and a narrow line may stand taller.", "Only a few kinds of bond are examined in naming a mode's motion, so it may also stretch others.", "The values leave out spin–orbit coupling.", "The remaining notes are on the crystal's structure and ground state.", "r²SCAN puts Cu's and Ag's filled d levels too high, so such a compound's gap is typically 0.6 to 1.1 eV too narrow, and can close."], "caution": "Some of these results are doubtful; see the notes after them.", "structure": {"cell": {"a": 6.389, "c": 15.718}, "sites": [["Ba", "3a", 0.4261, 0, "1/3"], ["Cu", "6c", 0.0635, 0.4321, 0.4214], ["Sn", "3b", 0.2945, 0, "5/6"], ["S", "6c", 0.0601, 0.5582, 0.0469], ["S", "6c", 0.1124, 0.7653, 0.502]], "relaxed_in": "r²SCAN", "starting_structure": "a calculated one from the Materials Project"}, "values": {"lines_allowed_by_symmetry": 34, "strongest_line_cm-1": 319, "strongest_line_percent_of_area": 56, "strongest_line_efficiency_1e-9_per_cm_per_sr": 35000, "total_efficiency_1e-9_per_cm_per_sr": 63000, "lines": [{"frequency_cm-1": 44, "symmetry": "A1", "area_percent_of_strongest": null, "kinetic_energy_and_motion": "Ba 39%, Cu 26%, S 18%"}, {"frequency_cm-1": 48, "symmetry": "E", "area_percent_of_strongest": null, "kinetic_energy_and_motion": "Ba 34%, Cu 30%, S 20%"}, {"frequency_cm-1": 65, "symmetry": "A1", "area_percent_of_strongest": "<1", "kinetic_energy_and_motion": "Ba 54%, Cu 23%"}, {"frequency_cm-1": 68, "symmetry": "E", "area_percent_of_strongest": "<1", "kinetic_energy_and_motion": "Cu 44%, Ba 40%"}, {"frequency_cm-1": 74, "symmetry": "E", "area_percent_of_strongest": "<1", "kinetic_energy_and_motion": "Cu 42%, Ba 41%"}, {"frequency_cm-1": 77, "symmetry": "E", "area_percent_of_strongest": 8, "kinetic_energy_and_motion": "Cu 36%, Sn 36%, Ba 17%"}, {"frequency_cm-1": 77, "symmetry": "A1", "area_percent_of_strongest": 4, "kinetic_energy_and_motion": "Cu 85%"}, {"frequency_cm-1": 78, "symmetry": "E", "area_percent_of_strongest": 1, "kinetic_energy_and_motion": "Cu 52%, Sn 26%"}, {"frequency_cm-1": 83, "symmetry": "A1", "area_percent_of_strongest": 2, "kinetic_energy_and_motion": "Cu 71%, Sn 21%"}, {"frequency_cm-1": 87, "symmetry": "E", "area_percent_of_strongest": "<1", "kinetic_energy_and_motion": "Cu 61%, Sn 26%"}, {"frequency_cm-1": 92, "symmetry": "E", "area_percent_of_strongest": 3, "kinetic_energy_and_motion": "Cu 54%, Ba 21%"}, {"frequency_cm-1": 101, "symmetry": "E", "area_percent_of_strongest": "<1", "kinetic_energy_and_motion": "Ba 66%, Cu 25%"}, {"frequency_cm-1": 124, "symmetry": "E", "area_percent_of_strongest": "<1", "kinetic_energy_and_motion": "Cu 60%, Sn 23%"}, {"frequency_cm-1": 131, "symmetry": "A1", "area_percent_of_strongest": "<1", "kinetic_energy_and_motion": "Cu 52%, S 36%"}, {"frequency_cm-1": 131, "symmetry": "E", "area_percent_of_strongest": "<1", "kinetic_energy_and_motion": "Cu 57%, Sn 30%"}, {"frequency_cm-1": 133, "symmetry": "E", "area_percent_of_strongest": "<1", "kinetic_energy_and_motion": "Cu 53%, S 20%, Sn 18%"}, {"frequency_cm-1": 160, "symmetry": "E", "area_percent_of_strongest": "<1", "kinetic_energy_and_motion": "S 85%"}, {"frequency_cm-1": 168, "symmetry": "A1", "area_percent_of_strongest": 1, "kinetic_energy_and_motion": "S 69%, Cu 19%"}, {"frequency_cm-1": 179, "symmetry": "E", "area_percent_of_strongest": "<1", "kinetic_energy_and_motion": "S 81%"}, {"frequency_cm-1": 185, "symmetry": "E", "area_percent_of_strongest": "<1", "kinetic_energy_and_motion": "S 94%"}, {"frequency_cm-1": 191, "symmetry": "A1", "area_percent_of_strongest": 5, "kinetic_energy_and_motion": "S 92%"}, {"frequency_cm-1": 201, "symmetry": "E", "area_percent_of_strongest": "<1", "kinetic_energy_and_motion": "S 85%"}, {"frequency_cm-1": 239, "symmetry": "E", "area_percent_of_strongest": 3, "kinetic_energy_and_motion": "S 86%; stretches Cu–S"}, {"frequency_cm-1": 242, "symmetry": "A1", "area_percent_of_strongest": 20, "kinetic_energy_and_motion": "S 89%; stretches Cu–S"}, {"frequency_cm-1": 250, "symmetry": "E", "area_percent_of_strongest": "<1", "kinetic_energy_and_motion": "S 90%; stretches Cu–S"}, {"frequency_cm-1": 252, "symmetry": "A1", "area_percent_of_strongest": 3, "kinetic_energy_and_motion": "S 87%; stretches Cu–S"}, {"frequency_cm-1": 253, "symmetry": "E", "area_percent_of_strongest": 9, "kinetic_energy_and_motion": "S 88%; stretches Cu–S"}, {"frequency_cm-1": 283, "symmetry": "E", "area_percent_of_strongest": 2, "kinetic_energy_and_motion": "S 92%; stretches Cu–S"}, {"frequency_cm-1": 315, "symmetry": "E", "area_percent_of_strongest": 1, "kinetic_energy_and_motion": "S 99%; stretches Sn–S"}, {"frequency_cm-1": 319, "symmetry": "A1", "area_percent_of_strongest": 100, "kinetic_energy_and_motion": "S 100%; stretches Sn–S"}, {"frequency_cm-1": 335, "symmetry": "E", "area_percent_of_strongest": 7, "kinetic_energy_and_motion": "S 85%, Sn 15%; stretches Sn–S"}, {"frequency_cm-1": 347, "symmetry": "A1", "area_percent_of_strongest": 3, "kinetic_energy_and_motion": "S 83%, Sn 17%; stretches Sn–S"}, {"frequency_cm-1": 350, "symmetry": "E", "area_percent_of_strongest": 1, "kinetic_energy_and_motion": "S 82%, Sn 18%; stretches Sn–S"}, {"frequency_cm-1": 358, "symmetry": "E", "area_percent_of_strongest": 2, "kinetic_energy_and_motion": "S 84%, Sn 15%; stretches Sn–S"}], "optical_modes_by_where_symmetry_allows_them": {"Raman": "11A1", "infrared": "12A2", "Raman and infrared": "23E"}, "mean_electronic_permittivity": 7.85}, "measured": ["Measured on Cu2BaSnS4 (trigonal P31): electronic permittivity 4.8 (film, spectroscopic ellipsometry)."], "ground_state": {"method": "r²SCAN", "program": "dft", "energy_above_hull_meV_per_atom": 0, "magnetic_order": "none"}, "notes_on_the_results": {"notes": ["Its lines under 50 cm⁻¹ aren't counted among the strongest, in the shares or in the efficiencies. They lie close to the laser's own line, and their areas go nearly as the inverse square of an unsure frequency. As calculated, and in percent of the strongest line above 50 cm⁻¹, those areas are 5 at 44 and under 1 at 48 cm⁻¹.", "In the vibration at 319 cm⁻¹, with the largest move of an atom taken as 0.1 Å, the first-order changes of length include 0.00 to +0.05 Å for Cu–S (2.31 to 2.37 Å long, and changing most at 2.37), −0.10 to −0.07 Å for Sn–S (2.43 Å long) and 0.00 to +0.05 Å for Ba–S (3.21 to 3.32 Å long, and changing most at 3.21).", "For the three strongest lines above 50 cm⁻¹, the sites with at least 15% of the kinetic energy are: S2 (62%) and S1 (38%) in the A1 line at 319 cm⁻¹; S1 (73%) and S2 (16%) in the A1 line at 242 cm⁻¹; S2 (84%) in the E line at 253 cm⁻¹. An element's sites are numbered in the structure's order.", "With a least direct gap of only 0.77 eV in r²SCAN, the Raman strengths are rough, and in our test a gap of 1.2 eV gave ZnO the wrong strongest line. They grow fast as a gap narrows, so any error in the gap shows in them, and a laser of 2.33 eV that is near the real gap, or above it, gives other strengths, by resonance.", "Polar modes are given at their transverse frequencies, with only the Raman area that is scattered within about 15 cm⁻¹ of those. Their longitudinal and oblique waves scatter at other frequencies, up to 365 cm⁻¹, and are left out of the lines, the total and the shares.", "A separate calculation of its harmonic spectrum, by frozen waves, found no imaginary mode at its own wavevectors."]}, "run_times": {"this_property": ["r²SCAN DFPT Γ-point phonons, permittivity and Born charges with their ground state (24 atoms, 72 k-points, further k-points of its own for the field's response): 6.9 min on 16 vCPUs (Intel Xeon 6975P-C).", "r²SCAN DFPT Raman tensors and χ⁽²⁾ with their ground state (24 atoms, 32 k-points, 324-point k-mesh for the density and further k-points of its own for the field's response): 25 min on 16 vCPUs (Intel Xeon).", "Together these used 8.6 vCPU-hours."]}}